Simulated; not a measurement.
{"formula": "MgFe2Rh3", "space_group": "P4/mmm", "property": "electric field gradients and quadrupole couplings", "method": {"name": "r²SCAN", "program": "dft", "known_error": "In our tests on 74 crystals, none a known magnet or with a U, 83 quadrupole couplings lay typically 10% from the measured ones, but small ones can be far off, and in four salts with nearly degenerate d orbitals Fe's Mössbauer splittings were mostly 1.6 to 3 times too large."}, "notes": ["The gradients are for atoms at rest. Vzz is the tensor's principal value of largest size. A coupling is the size of eQVzz/h, for the isotope's tabulated quadrupole moment Q (Stone, IAEA, INDC(NDS)-0833, 2021). A site's number counts its element's sites in the structure's order.", "The gradients are those of the magnetic state, whose order, uneven filling of the orbitals or slight distortion can give a site a gradient or an asymmetry that the structure's symmetry forbids. Where it makes a site's atoms differ, the largest is given. An NQR line leaves out the hyperfine field of that order, which would split it.", "The remaining notes are on the crystal's structure and ground state.", "r²SCAN can give a metal moments that are too large, or that the real one lacks, and can choose the wrong order."], "caution": "Some of these results are doubtful; see the notes after them.", "structure": {"cell": {"a": 3.021, "c": 9.136}, "sites": [["Mg", "1a", 0, 0, 0], ["Fe", "2g", 0, 0, 0.3339], ["Rh", "1d", 0.5, 0.5, 0.5], ["Rh", "2h", 0.5, 0.5, 0.1824]], "relaxed_in": "r²SCAN", "starting_structure": "a calculated one from the Alexandria database"}, "values": {"sites": {"Mg": {"Vzz_1e21_V_per_m2": -0.02}, "Fe": {"Vzz_1e21_V_per_m2": 0.67, "asymmetry": 0.0}, "Rh1": {"Vzz_1e21_V_per_m2": -1.99, "asymmetry": 0.0}, "Rh2": {"Vzz_1e21_V_per_m2": 0.99, "asymmetry": 0.0}}}, "ground_state": {"method": "r²SCAN", "program": "dft", "energy_above_hull_meV_per_atom": 0, "magnetic_order": "ferromagnetic"}, "notes_on_the_results": {"notes": ["At Fe, Rh1 and Rh2, a coarser mesh of k-points may change the gradient by up to a quarter, or by 0.04 × 10²¹ V/m² where it is small.", "At Mg the asymmetry comes out as 0.00, with Vzz along c, and 25Mg's coupling and highest NQR line as 0.093 and 0.028 MHz. Only Vzz is given as a value, and it shows only that the gradient is near zero, since in a metal so small a one may be mostly the k-mesh's noise.", "The remaining notes are on the crystal's structure and ground state.", "The ground state leaves out spin–orbit coupling, which is strong on Rh, and can change or remove the moments, and with them the order and any gap."]}, "run_times": {"this_property": ["r²SCAN single point with electric field gradients, 2 runs (6 atoms, spin-polarised): 27 s (2,250 k-points) and 53 s (4,704 k-points) on 16 vCPUs (AMD EPYC)."]}}